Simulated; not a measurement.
{"formula": "Ag2PbGeS4", "space_group": "Ama2", "property": "spin–orbit splittings at the band edges", "method": {"name": "r²SCAN with spin–orbit coupling", "program": "dft", "known_error": "In our tests on 11 semiconductors with no atom heavier than tellurium, r²SCAN's split-off energies were typically 5% under the measured ones (in Carrier and Wei, arXiv:cond-mat/0403409), while its gaps are usually too narrow, and its spin splittings have had only one test against measurement (Sakano et al., arXiv:1205.3005)."}, "notes": ["The bands, and so the gap, were made self-consistent with spin–orbit coupling, with no atom moved.", "Coordinates of k are in the reciprocal axes of the conventional cell.", "The remaining notes are on the crystal's structure and ground state.", "r²SCAN puts Cu's and Ag's filled d levels too high, so such a compound's gap is typically 0.6 to 1.1 eV too narrow, and can close.", "With spin–orbit coupling a gap in r²SCAN is usually too narrow, so it needn't be nearer the real one than the gap without."], "structure": {"cell": {"a": 10.184, "b": 10.399, "c": 6.887}, "sites": [["Ag", "8c", 0.099, 0.117, 0], ["Pb", "4a", 0, 0, 0.484], ["Ge", "4b", 0.25, 0.2986, 0.4461], ["S", "4b", 0.25, 0.1172, 0.6148], ["S", "4b", 0.25, 0.4599, 0.6574], ["S", "8c", 0.0692, 0.3025, 0.2628]], "relaxed_in": "r²SCAN", "starting_structure": "a calculated one from the Materials Project"}, "values": {"r²SCAN_gap_without_the_coupling_eV": 1.72, "r²SCAN_gap_with_the_coupling_eV": 1.3, "valence_top_at": "zone-boundary point k = (0.5, 1, 0)", "conduction_bottom_at": "near k = (0, 0.85, 0.31)", "valence_spin_splitting_meV": 0, "valence_spin_splitting_coefficient_α_eV_Å": "under 0.05", "conduction_spin_splitting_meV": 150}, "measured": ["Measured: band gap 1.68 eV (orthorhombic).", "Measured: band gap 1.82 eV (absorption onset)."], "ground_state": {"method": "r²SCAN", "program": "dft", "energy_above_hull_meV_per_atom": 0, "magnetic_order": "none"}, "notes_on_the_results": {"notes": ["Without the coupling, neither edge is a threefold level that lies clear of the other bands, so no split-off energy is given.", "Spins at the valence edge: the band's two branches lie within 1 meV of each other. Near the zone-boundary point k = (0.5, 1, 0) they have no splitting that is linear in k, or one with a coefficient under 0.05 eV Å. The fit gives about 0.040, which is too small to be resolved here.", "Spins at the conduction edge: the band's two branches lie 153 meV apart, with their spins along [1 0 0]. The edge is a valley away from the k-points at which time reversal makes them meet, so it has no linear coefficient. Of such points the band comes nearest to the edge at the zone-boundary point k = (0.5, 1, 0), 81 meV higher, near which its branches part by 2αk, with α of 0.62 eV Å along [1 0 0], 0.44 along [0 0 1], and next to nothing at right angles to both."]}, "run_times": {"this_property": ["r²SCAN+SOC single point with band energies (16 atoms, 32 k-points, with a search for the band edges over many further k-points): 88 s on 16 vCPUs (AMD EPYC)."]}}